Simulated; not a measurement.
{"formula": "K2SmP2S7", "space_group": "C2", "property": "surface energy and band edges", "of": {"face": "(1 0 1)", "terminations": ["S (out of SmS2), with half a plane of K at 0.43 Å, K at 1.12 Å, P at 1.78 Å, S (out of PS2) at 1.97 Å, 2 S at 2.26 Å, half a plane of S at 2.54 Å, 2 S at 2.80 Å, PS (out of PS2) at 3.10 Å and P at 3.28 Å beneath it as cut", "S (out of PS2), with half a plane of S at 0.57 Å, PS (out of PS2) at 1.13 Å, SmS2 at 2.24 Å, half a plane of K at 2.64 Å, SmS (out of SmS2) at 3.06 Å and K at 3.33 Å beneath it as cut"]}, "method": {"name": "r²SCAN+rVV10 on a slab", "program": "our DFT code"}, "notes": ["The cut isn't flat, but goes round some atoms.", "The cut breaks 10.0 K–S (3.16 to 3.81 Å) and 2.0 Sm–S (2.86 to 3.20 Å) bonds per nm², for the two new faces together.", "The slab's two sides differ, so its energy and stress are their means, and any pair of numbers is in the order of the terminations.", "The slab is bare and stoichiometric. A learned potential (PET-OMat) chose its cut and starting positions, from which r²SCAN+rVV10 relaxed it, with its middle held.", "The remaining notes are on the crystal's structure and ground state.", "Sm is calculated as trivalent, with its 4f electrons held in the core, so their moment and levels are left out. Its PAW file is pslibrary's, regenerated with an added f projector that was set by agreement with VASP.", "Sm's empty 4f level may really lie below the conduction band, and narrow the gap.", "The gap in r²SCAN+rVV10 is usually too narrow, unless a real 4f level lies inside it."], "caution": "Some of these results are doubtful; see the notes after them.", "structure": {"cell": {"a": 22.51, "b": 6.695, "c": 8.484, "beta": 78.05}, "sites": [["K", "4c", 0.0263, 0, 0.2248], ["K", "4c", 0.1942, -0.0314, 0.637], ["Sm", "4c", 0.1558, 0.4847, 0.0482], ["P", "4c", 0.0304, 0.4971, 0.8796], ["P", "4c", 0.2004, 0.03, 0.226], ["S", "4c", 0.024, 0.4942, 0.279], ["S", "4c", 0.0819, 0.2483, 0.8832], ["S", "4c", 0.0821, 0.7446, 0.888], ["S", "4c", 0.2173, 0.4868, 0.7152], ["S", "4c", 0.1447, 0.7919, 0.2926], ["S", "4c", 0.1591, 0.276, 0.3401], ["S", "4c", 0.2166, 0.0917, 0.9824]], "relaxed_in": "r²SCAN+rVV10", "starting_structure": "a calculated one from the Materials Project", "slab": {"atoms": 72, "thickness_A": 12.5, "surface_cell": {"a": 6.7, "b": 22.35, "gamma": 90.0}}}, "values": {"mean_surface_energy_J_per_m2": null, "ionisation_energy_eV": null, "electron_affinity_eV": null}, "ground_state": {"method": "r²SCAN+rVV10", "program": "our DFT code", "energy_above_hull_meV_per_atom": 0, "magnetic_order_without_4f_moments": "none"}, "notes_on_the_results": {"notes": ["More than 3.5 Å below the face, neighbouring atoms move 0.7 Å against each other as the slab relaxes, so it may no longer be a piece of this crystal. So its figures are unreliable, and none is given as a value.", "The remaining notes are on the crystal's structure and ground state.", "The crystal's relaxation moved far from the starting structure."], "on_the_method": {"known_error": "None applies, since it gives no value."}}, "run_times": {"this_property": ["The learned potential PET-OMat, first guess at the structure, which DFT may not use (24 atoms): 14 s on 4 vCPUs (AMD EPYC).", "The learned potential PET-OMat, screening and relaxations of candidate slabs, 3 runs (at most 128 atoms): from 1.8 min (1 face) to 7.3 min (13 faces) on 16 vCPUs (AMD EPYC), summing to 11 min.", "Our DFT code, r²SCAN+rVV10 relaxation in a fixed cell, 5 runs (cell with vacuum): from 44 s (48 atoms, 9 k-points, 6 steps) to 82 s (72 atoms, 3 k-points, 7 steps) on 16 vCPUs (AMD EPYC), summing to 5.4 min.", "Our DFT code, r²SCAN+rVV10 single point, 10 runs: from 12 s (24 atoms, 3×3×3 k-mesh) to 64 s (120 atoms, 3 k-points, cell with vacuum) on 16 vCPUs (AMD EPYC), summing to 4.7 min.", "Our DFT code, r²SCAN+rVV10 single point (24 atoms, 18 k-points): 20 s on 4 vCPUs (AMD EPYC).", "Our DFT code, r²SCAN+rVV10 single point with band energies, 2 runs (72 atoms, 9 k-points, bands at 15 k-points, cell with vacuum): 93 s to 1.8 min each on 16 vCPUs (AMD EPYC).", "Our DFT code, r²SCAN+rVV10 single point with band energies, 2 runs (24 atoms, 15 k-points, bands at 1 k-point): 17 to 18 s each on 4 vCPUs (AMD EPYC).", "Our DFT code, HSE06 single point with band energies (24 atoms, 15 k-points, bands at 5 k-points): 7.6 min on 16 vCPUs (AMD EPYC).", "Our DFT code, HSE06 single point, 2 runs (48 atoms, cell with vacuum): 5.2 min (2 k-points) and 17 min (4 k-points) on 16 vCPUs (AMD EPYC).", "Together these used 15 vCPU-hours.", "These runs were for 3 cuts of its faces together."]}}